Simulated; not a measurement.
{"formula": "C8H17B10NO", "space_group": "P2_1", "property": "relaxed structure and formation energy", "method": {"name": "r²SCAN+rVV10", "program": "dft", "known_error": "On molecular and organic crystals with hydrogen in our tests, none with a Hubbard U, it put 14 formation energies 0.1 eV per atom below their measured enthalpies, and made volumes 5% too small, on average. Its competing phases and elements may have used any of our builds. Put on one zero, their energies agreed within 0.13 meV per atom in nine of ten, but about one magnetic run in fifty ended in another state."}, "notes": ["The hull is built from a list of measured and predicted phases of these elements, in the same method. Most of those were relaxed by a learned potential and then loosely by DFT, which in a few left the potential's cell as it was.", "The formation energy leaves out zero-point energy, which matters with so much hydrogen.", "The cohesive energy is relative to free atoms, and not to free molecules.", "An organic compound can lie far above the hull and still keep, since its bonds change only over high barriers.", "The groups are judged by their atoms' distances, and leave out bonds to metals.", "A label such as C1 counts that element's sites, in the structure's order.", "The formation energy is relative to graphite, H₂ molecules, α-rhombohedral B, O₂ molecules and N₂ molecules.", "Our list of phases has no other structure of this formula, so none was compared.", "In a crystal of molecules, the gap in r²SCAN+rVV10 was typically 35 to 45% narrower than by G₀W₀ in our tests."], "values": {"formation_energy_eV_per_atom": -0.145, "energy_above_hull_meV_per_atom": 236, "cohesive_energy_eV_per_atom": 4.8, "band_gap_eV": 4.18, "gap_is_direct": false, "least_direct_gap_eV": 4.2, "density_g_per_cm3": 1.25, "volume_Å3_per_atom": 9.0, "magnetic_order": "none", "covalent_groups_of_non_metals_per_formula_unit": {"C8H17B10NO": 1}, "dimensions_of_bonding": 0, "is_polar": true, "nearest_neighbours_Å": {"H–O": 1.0, "C–H": 1.08, "H–B": 1.18, "C–N": 1.33, "C–C": 1.39}, "neighbours": {"C1": "1 H at 1.09 Å, 1 O at 1.40 Å and 2 C at 1.51 and 1.55 Å", "C2": "1 C at 1.55 Å and 5 B (2 at 1.70, 2 at 1.71 and 1 at 1.72 Å)", "C3": "1 N at 1.34 Å and 2 C at 1.39 and 1.51 Å", "C4, C7 and C8": "1 H at 1.08 Å and 2 C at 1.39 Å (C–C–C 118 to 119°)", "C5": "1 H at 1.09 Å, 1 N at 1.33 Å and 1 C at 1.39 Å (N–C–C 123°)", "C6": "1 H at 1.08 Å and 5 B (2 at 1.69, 2 at 1.70 and 1 at 1.71 Å)", "H1, H8, H11, H13, H15 and H16": "1 C at 1.08 to 1.09 Å", "H2, H3, H5, H6, H7, H9, H10, H12, H14 and H17": "1 B at 1.18 to 1.19 Å", "H4": "1 O at 1.00 Å, facing 1 N at 1.73 Å (O–H···N 171°)", "B1, B2, B5, B6, B9 and B10": "1 H at 1.18 to 1.19 Å, 1 C at 1.70 to 1.72 Å and 4 B at 1.76 to 1.78 Å", "B3 and B7": "1 H at 1.18 Å, 2 C at 1.69 to 1.70 Å and 3 B at 1.76 to 1.78 Å", "B4 and B8": "1 H at 1.18 to 1.19 Å and 5 B at 1.77 to 1.78 Å", "O": "1 H at 1.00 Å and 1 C at 1.40 Å", "N": "2 C at 1.33 and 1.34 Å (119° apart)"}, "lowest_mixture_of_other_formulas": [{"formula": "CH4", "space_group": "I-43m", "share_of_atoms": 0.574, "formation_energy_eV_per_atom": -0.258, "structure_is_from": "the Materials Project"}, {"formula": "B6O", "space_group": "R-3m", "share_of_atoms": 0.189, "formation_energy_eV_per_atom": -0.763, "structure_is_from": "the Materials Project"}, {"formula": "B4C", "space_group": "Cm", "share_of_atoms": 0.101, "formation_energy_eV_per_atom": -0.13, "structure_is_from": "the Materials Project"}, {"formula": "C", "share_of_atoms": 0.081}, {"formula": "BN", "space_group": "P6_3/mmc", "share_of_atoms": 0.054, "formation_energy_eV_per_atom": -1.409, "structure_is_from": "the Materials Project"}], "energy_above_that_mixture_meV_per_atom": 236}, "structure": {"cell": {"a": 10.145, "b": 6.714, "c": 10.134, "beta": 105.16}, "sites": [["C", "2a", 0.0011, 0, 0.1188], ["C", "2a", 0.1099, 0.9465, 0.2527], ["C", "2a", 0.14, 0.4259, 0.8825], ["C", "2a", 0.234, 0.5563, 0.8509], ["C", "2a", 0.2947, 0.1692, 0.9151], ["C", "2a", 0.316, 0.7279, 0.3867], ["C", "2a", 0.3627, 0.4863, 0.8507], ["C", "2a", 0.394, 0.2879, 0.8833], ["H", "2a", 0.0037, 0.6625, 0.8834], ["H", "2a", 0.0544, 0.3246, 0.6185], ["H", "2a", 0.0431, 0.2381, 0.372], ["H", "2a", 0.0783, 0.0481, 0.9657], ["H", "2a", 0.1044, 0.5667, 0.233], ["H", "2a", 0.1529, 0.9885, 0.6397], ["H", "2a", 0.193, 0.5599, 0.5404], ["H", "2a", 0.2048, 0.7096, 0.8249], ["H", "2a", 0.2516, 0.2385, 0.2182], ["H", "2a", 0.2882, 0.8124, 0.1375], ["H", "2a", 0.3151, 0.0136, 0.9426], ["H", "2a", 0.3482, 0.2539, 0.5358], ["H", "2a", 0.381, 0.6005, 0.3854], ["H", "2a", 0.4358, 0.8227, 0.6283], ["H", "2a", 0.437, 0.5845, 0.8247], ["H", "2a", 0.4926, 0.2257, 0.8836], ["H", "2a", 0.4988, 0.9746, 0.3778], ["B", "2a", 0.062, 0.8571, 0.3918], ["B", "2a", 0.1214, 0.104, 0.3874], ["B", "2a", 0.1493, 0.7063, 0.3003], ["B", "2a", 0.1824, 0.9564, 0.5358], ["B", "2a", 0.2004, 0.7091, 0.481], ["B", "2a", 0.2467, 0.1059, 0.2941], ["B", "2a", 0.2641, 0.86, 0.2407], ["B", "2a", 0.2966, 0.1111, 0.4752], ["B", "2a", 0.3453, 0.8666, 0.5325], ["B", "2a", 0.3845, 0.9587, 0.3835], ["O", "2a", 0.0391, 0.9314, 0.0035], ["N", "2a", 0.1705, 0.2352, 0.9144]], "relaxed_in": "r²SCAN+rVV10", "before_relaxation": {"source": "a measured one from the Crystallography Open Database", "space_group": "P2_1", "cell": {"a": 10.326, "b": 6.708, "c": 10.379, "beta": 104.83}, "sites": [["C", "2a", 0.0002, 0, 0.1222], ["C", "2a", 0.1072, 0.9418, 0.2513], ["C", "2a", 0.139, 0.4257, 0.8789], ["C", "2a", 0.2305, 0.5553, 0.8453], ["C", "2a", 0.2922, 0.1708, 0.9135], ["C", "2a", 0.31, 0.7096, 0.3802], ["C", "2a", 0.3568, 0.4847, 0.8451], ["C", "2a", 0.3888, 0.2883, 0.8796], ["H", "2a", 0.0034, 0.6488, 0.8825], ["H", "2a", 0.0465, 0.3229, 0.6098], ["H", "2a", 0.0556, 0.2326, 0.384], ["H", "2a", 0.0747, 0.0226, 0.9768], ["H", "2a", 0.0936, 0.5674, 0.2379], ["H", "2a", 0.1538, 0.9811, 0.6243], ["H", "2a", 0.178, 0.572, 0.5293], ["H", "2a", 0.2068, 0.6901, 0.8229], ["H", "2a", 0.2603, 0.2286, 0.2308], ["H", "2a", 0.2843, 0.8168, 0.1415], ["H", "2a", 0.3144, 0.0365, 0.9387], ["H", "2a", 0.3443, 0.2334, 0.5265], ["H", "2a", 0.3742, 0.5753, 0.3791], ["H", "2a", 0.4181, 0.82, 0.6167], ["H", "2a", 0.4205, 0.5702, 0.8216], ["H", "2a", 0.4743, 0.2356, 0.88], ["H", "2a", 0.4842, 0.9735, 0.3747], ["B", "2a", 0.0595, 0.8531, 0.3875], ["B", "2a", 0.1213, 0.0997, 0.3844], ["B", "2a", 0.1434, 0.6995, 0.2958], ["B", "2a", 0.1797, 0.9489, 0.528], ["B", "2a", 0.1939, 0.7051, 0.47], ["B", "2a", 0.2447, 0.0975, 0.2919], ["B", "2a", 0.2584, 0.85, 0.2377], ["B", "2a", 0.2945, 0.1006, 0.4693], ["B", "2a", 0.3385, 0.8529, 0.5235], ["B", "2a", 0.3781, 0.9451, 0.3777], ["O", "2a", 0.0364, 0.9307, 0.0079], ["N", "2a", 0.1696, 0.2353, 0.913]]}}, "measured": ["Measured at 100 K: a = 10.326 Å, b = 6.708 Å, c = 10.379 Å and β = 104.83° (Tsang et al., Crystal Growth & Design, 2015; COD 4512626). The relaxed volume is 4.1% smaller. In the measured cell, the relaxed fractional coordinates put every atom but H within 0.12 Å of its measured place, and every H within 0.21 Å. A measured place of H is often rough, above all where it was found with X-rays, which hardly see H and put it too near the atom that it is bonded to."], "notes_on_the_results": {"notes": ["DFT reaches this structure both by itself and after a learned potential has taken the relaxation's first steps. No distortion of lower symmetry was looked for, except any that an order of spins or orbitals brings, so the crystal may be unstable against one.", "The strongest bonds, judged by their lengths, form separate C₈H₁₇B₁₀ON groups, and the shortest contact between those is H–N at 1.73 Å. Between atoms other than H it is O–N at 2.72 Å.", "No moments survive from a start with parallel spins.", "The band gap is indirect, from the zone-boundary point k = (0, 0, 0.5) to the zone-boundary point k = (0.5, 0, −0.5). The least direct gap lies at the zone-boundary point k = (0.5, 0, −0.5). Here k is in the reciprocal axes of the conventional cell."]}, "run_times": {"relaxation_and_ground_state": ["The learned potential PET-MAD, first guess at the structure, which DFT may not use (74 atoms): 39 s on 4 vCPUs (AMD EPYC).", "r²SCAN+rVV10 single point, 2 runs (74 atoms, 18 k-points, spin-polarised): 22 to 29 s each on 16 vCPUs (Intel Xeon).", "r²SCAN+rVV10 relaxation, 3 runs (74 atoms): from 29 s (12 k-points, 11 steps) to 59 s (18 k-points, 16 steps) on 16 vCPUs (Intel Xeon), summing to 2.1 min.", "r²SCAN+rVV10 single point with band energies, 2 runs (74 atoms, 18 k-points): 20 s (bands at 17 k-points) and 45 s (bands at 46 k-points) on 16 vCPUs (Intel Xeon).", "Together these used 67 vCPU-minutes."]}}